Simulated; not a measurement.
{"series": "Selective deposition: each precursor on amorphous HfO₂ with 6.7 OH per nm²", "what_changes": "the precursor", "about": "These values are gathered from the members' own records, and the series may have further members that aren't given here. A pair of members is compared in the methods that have both. The methods disagree on it if two put it in opposite orders, each by more than any stated margin, and it's otherwise too close to tell if one is within that margin. Signs are counted likewise. A percentage is null where the mean size is within the margin. Agreement between methods doesn't show that they're right.", "quantities": [{"quantity": "the whole molecule's adsorption energy, in eV", "methods_and_checks": ["Plane-wave PAW DFT on slabs in the DFT code. Learned potentials proposed the structures, r²SCAN+rVV10 converged them, and any other method is a single point on those. Energies have no zero-point terms. The fastest of the searched reactions is taken for each member, by transition-state theory at 250 °C and 10 Pa, so its sort can change along the series. No rate can exceed the gas's collisions with a site. A star marks what is bound to the surface, and an amorphous face is one small patch, whose sites may not be typical. A product can fall back until its by-product leaves, or until a further step uses it up, which is assumed to take a second. An H atom that splits off an arriving molecule on a metal is assumed not to return. This method's transition states missed our check against measurements: r²SCAN+rVV10 put 18 of 19, mostly of small molecules on silicon and metals, lower against the gas than experiments do, and was off by 0.38 eV on average (76% of their mean size, or 3.7 decades in a rate at 250 °C), and rev-vdW-DF2 by 0.30 eV (59%). A second check judged r²SCAN+rVV10's mean errors by pass marks that we fixed beforehand. Its measurements are mostly of small molecules, and its desorptions mostly of weakly bound ones, near 200 K. The 55 free-energy barriers to desorption from metals were 22% off, mostly too high, which passes, but is no better than guessing one value for all (rev-vdW-DF2 was 30% off, mostly too low, and misses). Without Au and Ag r²SCAN+rVV10's error is 32%, which would miss. The 31 on bare oxides and graphite were 18% off, which passes (rev-vdW-DF2 was 29% off, and misses). The 20 prefactors of desorption were 1.5 decades off, mostly too high, which only just passes, but is no better than guessing one value for all. The 16 free-energy barriers to a first reaction on metals were 26% off, mostly too low, which misses (rev-vdW-DF2 was 26% off, mostly too low, and misses). The 14 free-energy barriers to a layer's decomposition on metals were 51% off, mostly too high, which misses, and is no better than guessing one value for all (rev-vdW-DF2 was 50% off, and misses). The worst was four times too high, in a perfect layer that left its fragments no free site, and 3 more layers gave no value. The 10 chances that a precursor reacts at a collision were 4.2 decades off, too high in 8, which misses, and is no better than guessing one value for all (rev-vdW-DF2 was 4.0 decades off, too high in 8, and misses). About half of those references are our estimates from the dose that saturates a face, whereas the calculation is for its best site. The 12 chances that H₂ or CH₄ reacts at a collision with a metal were 1.6 decades off, too high in 12, which passes (rev-vdW-DF2 was 1.0 decades off, too high in 10, and passes). The 43 full layers' densities were 27% off, which misses. On metals the outcome was right for 42 of 43 molecules that react on heating, and 18 of 27 that leave whole, which misses. Another 5 of its slowest cases hadn't ended. No rate was checked for a precursor of Mo, Ru or Hf, on a native oxide, or for any precursor on a layer. These are calculated steps on ideal slabs, and no forecast of whether or where a film grows, even where the methods agree. A rule that we built on such steps called 22 of 50 published cases of selective deposition rightly (44%), where always saying “no selectivity” gets 25."], "members": [{"member": "AlMe₂(OiPr) [isopropoxodimethylaluminium]", "note": "The face has rearranged under the bound molecule, in that 2 of its Hf–O bonds parted. The binding includes that, and no barrier to it was searched for.", "r²SCAN+rVV10": -2.75, "rev-vdW-DF2": -2.3, "optB88-vdW": -2.66, "HSE06-D3(BJ)": -2.84, "ωB97M-V": -2.9}, {"member": "AlMe₃ [trimethylaluminium]", "r²SCAN+rVV10": -1.72, "rev-vdW-DF2": -1.37, "optB88-vdW": -1.59, "HSE06-D3(BJ)": -1.84, "ωB97M-V": -1.75}, {"member": "AsH₃ [arsine]", "r²SCAN+rVV10": -0.53, "rev-vdW-DF2": -0.43, "optB88-vdW": -0.54, "HSE06-D3(BJ)": -0.68, "ωB97M-V": -0.59}, {"member": "BCl₃ [boron trichloride]", "note": "One of the face's protons moved to, or well towards, another atom under the bound molecule. The binding includes that, and no barrier to it was searched for.", "rev-vdW-DF2": -1.99, "optB88-vdW": -2.09, "HSE06-D3(BJ)": -2.4}, {"member": "CoCp(CO)₂ [dicarbonyl(cyclopentadienyl)cobalt]", "r²SCAN+rVV10": -1.01, "optB88-vdW": -1.04, "HSE06-D3(BJ)": -1.11, "ωB97M-V": -1.01}, {"member": "CoCp₂ [bis(cyclopentadienyl)cobalt]", "rev-vdW-DF2": -0.9, "optB88-vdW": -1.16, "HSE06-D3(BJ)": -1.27}, {"member": "GaCl₃ [gallium trichloride]", "note": "One of the face's protons moved to, or well towards, another atom under the bound molecule. The binding includes that, and no barrier to it was searched for.", "r²SCAN+rVV10": -2.39, "rev-vdW-DF2": -2.05, "optB88-vdW": -2.19, "HSE06-D3(BJ)": -2.53, "ωB97M-V": -2.32}, {"member": "GaMe₃ [trimethylgallium]", "r²SCAN+rVV10": -1.16, "rev-vdW-DF2": -0.89, "optB88-vdW": -1.04}, {"member": "GeH₄ [germane]", "r²SCAN+rVV10": -0.41, "rev-vdW-DF2": -0.32, "optB88-vdW": -0.44, "HSE06-D3(BJ)": -0.52, "ωB97M-V": -0.46}, {"member": "Ge₂H₆ [digermane]", "r²SCAN+rVV10": -0.62, "rev-vdW-DF2": -0.5, "HSE06-D3(BJ)": -0.82, "ωB97M-V": -0.68}, {"member": "Hf(MeCp)₂Me₂ [dimethylbis(methylcyclopentadienyl)hafnium]", "note": "The bound molecule comes within 2.6 Å of its periodic image, so its energy includes that contact.", "r²SCAN+rVV10": -1.41, "rev-vdW-DF2": -1.16, "optB88-vdW": -1.53, "HSE06-D3(BJ)": -1.71, "ωB97M-V": -1.56}, {"member": "Hf(NEtMe)₄ [tetrakis(ethylmethylamido)hafnium]", "note": "The bound molecule comes within 2.6 Å of its periodic image, so its energy includes that contact. The face has rearranged under the bound molecule, in that 1 of its Hf–O bonds parted. The binding includes that, and no barrier to it was searched for.", "r²SCAN+rVV10": -2.19, "rev-vdW-DF2": -1.8, "optB88-vdW": -2.23, "HSE06-D3(BJ)": -2.26, "ωB97M-V": -2.36}, {"member": "Hf(NO₃)₄ [tetrakis(nitrato)hafnium]", "note": "The lowest pose, at -2.86 eV in r²SCAN+rVV10, has one of the molecule's own bonds open. It isn't taken as the bound molecule, as a reaction's path opens such a bond on its way. That can be easy, and a molecule that settles in that pose is held more firmly, and may face higher barriers, than is given. No result was reached for scission of its Hf–NO₃ bond, which might be fast.", "r²SCAN+rVV10": -2.53, "rev-vdW-DF2": -2.03, "optB88-vdW": -2.38, "HSE06-D3(BJ)": -2.46, "ωB97M-V": -2.56}, {"member": "Hf(OiPr)₄ [tetraisopropoxohafnium]", "note": "Its cell is the wider one.", "r²SCAN+rVV10": -3.46, "rev-vdW-DF2": -2.86, "optB88-vdW": -3.36, "HSE06-D3(BJ)": -3.51, "ωB97M-V": -3.6}, {"member": "Hf(OtBu)₄ [tetrakis(tert-butoxo)hafnium]", "note": "Its cell is the wider one.", "r²SCAN+rVV10": -2.5, "rev-vdW-DF2": -1.85, "optB88-vdW": -2.44, "HSE06-D3(BJ)": -2.52, "ωB97M-V": -2.71}, {"member": "HfCl₄ [hafnium tetrachloride]", "r²SCAN+rVV10": -2.85, "rev-vdW-DF2": -2.36, "optB88-vdW": -2.59, "HSE06-D3(BJ)": -3.03, "ωB97M-V": -3.01}, {"member": "HfCp(OMe)₃ [(cyclopentadienyl)trimethoxohafnium]", "r²SCAN+rVV10": -2.9, "rev-vdW-DF2": -2.28, "optB88-vdW": -2.66, "HSE06-D3(BJ)": -2.79, "ωB97M-V": -3.03}, {"member": "HfCpCl₃ [trichloro(cyclopentadienyl)hafnium]", "r²SCAN+rVV10": -2.4, "rev-vdW-DF2": -1.95, "optB88-vdW": -2.2, "HSE06-D3(BJ)": -2.55, "ωB97M-V": -2.57}, {"member": "HfCp₂Cl₂ [dichlorobis(cyclopentadienyl)hafnium]", "r²SCAN+rVV10": -1.34, "rev-vdW-DF2": -1.17, "optB88-vdW": -1.5, "HSE06-D3(BJ)": -1.7, "ωB97M-V": -1.51}, {"member": "HfCp₂Me₂ [bis(cyclopentadienyl)dimethylhafnium]", "r²SCAN+rVV10": -1.22, "rev-vdW-DF2": -1.01, "optB88-vdW": -1.34, "HSE06-D3(BJ)": -1.51, "ωB97M-V": -1.31}, {"member": "HfI₄ [hafnium tetraiodide]", "r²SCAN+rVV10": -2.93, "rev-vdW-DF2": -2.4, "optB88-vdW": -2.66, "HSE06-D3(BJ)": -3.43, "ωB97M-V": -3.24}, {"member": "InCp [(cyclopentadienyl)indium]", "r²SCAN+rVV10": -0.86, "rev-vdW-DF2": -0.71, "optB88-vdW": -0.94, "HSE06-D3(BJ)": -1.03, "ωB97M-V": -0.96}, {"member": "InMe₃ [trimethylindium]", "r²SCAN+rVV10": -1.26, "rev-vdW-DF2": -0.95, "optB88-vdW": -1.16, "HSE06-D3(BJ)": -1.37, "ωB97M-V": -1.26}, {"member": "LaCp₃ [tris(cyclopentadienyl)lanthanum]", "r²SCAN+rVV10": -1.62, "rev-vdW-DF2": -1.31, "optB88-vdW": -1.67, "HSE06-D3(BJ)": -1.85, "ωB97M-V": -1.75}, {"member": "Mo(CO)₆ [hexacarbonylmolybdenum]", "r²SCAN+rVV10": -0.75, "rev-vdW-DF2": -0.56, "optB88-vdW": -0.83, "HSE06-D3(BJ)": -0.97, "ωB97M-V": -0.81}, {"member": "Mo(C₆H₆)₂ [bis(benzene)molybdenum]", "r²SCAN+rVV10": -1.17, "rev-vdW-DF2": -0.95, "optB88-vdW": -1.24, "HSE06-D3(BJ)": -1.38, "ωB97M-V": -1.28}, {"member": "Mo(PhEt)₂ [bis(ethylbenzene)molybdenum]", "note": "The bound molecule comes within 2.8 Å of its periodic image, so its energy includes that contact. ", "r²SCAN+rVV10": -1.4, "optB88-vdW": -1.52, "HSE06-D3(BJ)": -1.65, "ωB97M-V": -1.54}, {"member": "MoCl₅ [molybdenum pentachloride]", "note": "The face has rearranged under the bound molecule, in that 1 of its Hf–O and 1 of its O–H bonds parted. The binding includes that, and no barrier to it was searched for. D3's coefficients for Mo switch near these structures, by a step of about 0.10 eV for each such atom, so HSE06-D3(BJ)'s values are less sure.", "r²SCAN+rVV10": -2.93, "rev-vdW-DF2": -2.46, "optB88-vdW": -2.71, "HSE06-D3(BJ)": -3.1, "ωB97M-V": -3.12}, {"member": "MoCp₂H₂ [bis(cyclopentadienyl)dihydridomolybdenum]", "rev-vdW-DF2": -1.09, "optB88-vdW": -1.42, "ωB97M-V": -1.53}, {"member": "MoOCl₄ [tetrachlorooxomolybdenum]", "note": "The face has rearranged under the bound molecule, in that 1 of its Hf–O and 1 of its O–H bonds parted. The binding includes that, and no barrier to it was searched for. D3's coefficients for Mo switch near these structures, by a step of about 0.08 eV for each such atom, so HSE06-D3(BJ)'s values are less sure.", "r²SCAN+rVV10": -2.16, "rev-vdW-DF2": -1.77, "optB88-vdW": -1.97, "HSE06-D3(BJ)": -2.26, "ωB97M-V": -2.19}, {"member": "MoOF₄ [tetrafluorooxomolybdenum]", "note": "The face has rearranged under the bound molecule, in that 1 of its Hf–O bonds parted. The binding includes that, and no barrier to it was searched for. The bound molecule has a bond far longer than in the gas (Mo–F, by 26%), so it's only loosely called whole. D3's coefficients for Mo switch near these structures, by a step of about 0.10 eV for each such atom, so HSE06-D3(BJ)'s values are less sure.", "r²SCAN+rVV10": -2.36, "rev-vdW-DF2": -2.08, "optB88-vdW": -2.2, "HSE06-D3(BJ)": -2.3, "ωB97M-V": -2.31}, {"member": "MoO₂(acac)₂ [bis(acetylacetonato)dioxomolybdenum]", "note": "Its cell is the wider one. D3's coefficients for Mo switch near these structures, by a step of about 0.11 eV for each such atom, so HSE06-D3(BJ)'s values are less sure.", "r²SCAN+rVV10": -2.13, "rev-vdW-DF2": -1.71, "optB88-vdW": -2.16, "HSE06-D3(BJ)": -2.21, "ωB97M-V": -2.11}, {"member": "MoO₂Br₂ [dibromodioxomolybdenum]", "note": "D3's coefficients for Mo switch near these structures, by a step of about 0.09 eV for each such atom, so HSE06-D3(BJ)'s values are less sure.", "r²SCAN+rVV10": -2.01, "rev-vdW-DF2": -1.56, "optB88-vdW": -1.77, "HSE06-D3(BJ)": -2.06, "ωB97M-V": -2.05}, {"member": "MoO₂Cl₂ [dichlorodioxomolybdenum]", "note": "D3's coefficients for Mo switch near these structures, by a step of about 0.09 eV for each such atom, so HSE06-D3(BJ)'s values are less sure.", "r²SCAN+rVV10": -1.92, "rev-vdW-DF2": -1.5, "optB88-vdW": -1.7, "HSE06-D3(BJ)": -1.88, "ωB97M-V": -1.86}, {"member": "PCl₃ [phosphorus trichloride]", "rev-vdW-DF2": -0.68, "optB88-vdW": -0.87, "HSE06-D3(BJ)": -0.97, "ωB97M-V": -0.87}, {"member": "PH₂(tBu) [(tert-butyl)phosphine]", "r²SCAN+rVV10": -1.01, "rev-vdW-DF2": -0.88, "optB88-vdW": -1.08, "HSE06-D3(BJ)": -1.22, "ωB97M-V": -1.07}, {"member": "PH₃ [phosphine]", "r²SCAN+rVV10": -0.59, "rev-vdW-DF2": -0.5, "optB88-vdW": -0.6, "HSE06-D3(BJ)": -0.7, "ωB97M-V": -0.61}, {"member": "Ru(C₆H₆)(chd) [(benzene)(1,3-cyclohexadiene)ruthenium]", "r²SCAN+rVV10": -1.24, "rev-vdW-DF2": -1.01, "optB88-vdW": -1.34, "HSE06-D3(BJ)": -1.52, "ωB97M-V": -1.39}, {"member": "Ru(EtCp)(NC₄H₄) [(ethylcyclopentadienyl)(pyrrolyl)ruthenium]", "r²SCAN+rVV10": -1.89, "optB88-vdW": -1.96, "HSE06-D3(BJ)": -2.12, "ωB97M-V": -2.03}, {"member": "Ru(EtCp)(dmpd) [(2,4-dimethylpentadienyl)(ethylcyclopentadienyl)ruthenium]", "r²SCAN+rVV10": -1.43, "optB88-vdW": -1.5, "HSE06-D3(BJ)": -1.63, "ωB97M-V": -1.55}, {"member": "Ru(EtCp)₂ [bis(ethylcyclopentadienyl)ruthenium]", "note": "The bound molecule comes within 2.5 Å of its periodic image, so its energy includes that contact.", "r²SCAN+rVV10": -1.4, "rev-vdW-DF2": -1.16, "optB88-vdW": -1.54, "HSE06-D3(BJ)": -1.65, "ωB97M-V": -1.52}, {"member": "Ru(PhEt)(Et-chd) [(1-ethyl-1,4-cyclohexadiene)(ethylbenzene)ruthenium]", "note": "The bound molecule comes within 3.0 Å of its periodic image, so its energy includes that contact. ", "r²SCAN+rVV10": -1.39, "optB88-vdW": -1.55, "HSE06-D3(BJ)": -1.64, "ωB97M-V": -1.55}, {"member": "Ru(acac)₂(CO)₂ [bis(acetylacetonato)dicarbonylruthenium]", "note": "Its cell is the wider one. D3's coefficients for Ru switch near these structures, by a step of about 0.14 eV for each such atom, so HSE06-D3(BJ)'s values are less sure.", "r²SCAN+rVV10": -1.41, "rev-vdW-DF2": -1.11, "optB88-vdW": -1.51, "HSE06-D3(BJ)": -1.63, "ωB97M-V": -1.54}, {"member": "Ru(acac)₃ [tris(acetylacetonato)ruthenium]", "note": "Its cell is the wider one.", "r²SCAN+rVV10": -1.56, "rev-vdW-DF2": -1.19, "optB88-vdW": -1.68, "HSE06-D3(BJ)": -1.85}, {"member": "Ru(chd)(CO)₃ [tricarbonyl(1,3-cyclohexadiene)ruthenium]", "rev-vdW-DF2": -0.84, "optB88-vdW": -1.14, "HSE06-D3(BJ)": -1.26}, {"member": "Ru(cymene)(chd) [(1,3-cyclohexadiene)(p-cymene)ruthenium]", "r²SCAN+rVV10": -1.44, "rev-vdW-DF2": -1.16, "optB88-vdW": -1.6, "HSE06-D3(BJ)": -1.77}, {"member": "Ru(dmbd)(CO)₃ [tricarbonyl(2,3-dimethylbutadiene)ruthenium]", "note": "D3's coefficients for Ru switch near these structures, by a step of about 0.10 eV for each such atom, so HSE06-D3(BJ)'s values are less sure.", "r²SCAN+rVV10": -1.09, "rev-vdW-DF2": -0.86, "optB88-vdW": -1.19, "HSE06-D3(BJ)": -1.31, "ωB97M-V": -1.18}, {"member": "Ru(dmpd)₂ [bis(2,4-dimethylpentadienyl)ruthenium]", "r²SCAN+rVV10": -1.49, "rev-vdW-DF2": -1.2, "optB88-vdW": -1.59, "HSE06-D3(BJ)": -1.72, "ωB97M-V": -1.64}, {"member": "RuCpEt(CO)₂ [dicarbonyl(cyclopentadienyl)(ethyl)ruthenium]", "note": "D3's coefficients for Ru switch near these structures, by a step of about 0.10 eV for each such atom, so HSE06-D3(BJ)'s values are less sure.", "rev-vdW-DF2": -0.86, "HSE06-D3(BJ)": -1.26}, {"member": "RuCp₂ [bis(cyclopentadienyl)ruthenium]", "r²SCAN+rVV10": -1.08, "rev-vdW-DF2": -0.88, "optB88-vdW": -1.14, "HSE06-D3(BJ)": -1.25, "ωB97M-V": -1.16}, {"member": "RuO₄ [ruthenium tetroxide]", "r²SCAN+rVV10": -0.91, "rev-vdW-DF2": -0.65, "optB88-vdW": -0.85, "HSE06-D3(BJ)": -0.76}, {"member": "SiCl₄ [silicon tetrachloride]", "rev-vdW-DF2": -1.16, "optB88-vdW": -1.3, "HSE06-D3(BJ)": -1.65, "ωB97M-V": -1.53}, {"member": "SiH₃Cl [chlorosilane]", "r²SCAN+rVV10": -0.68, "rev-vdW-DF2": -0.51, "optB88-vdW": -0.57, "HSE06-D3(BJ)": -0.82, "ωB97M-V": -0.62}, {"member": "SiH₃Me [methylsilane]", "r²SCAN+rVV10": -0.59, "rev-vdW-DF2": -0.49, "optB88-vdW": -0.64, "HSE06-D3(BJ)": -0.73, "ωB97M-V": -0.66}, {"member": "SiH₄ [silane]", "r²SCAN+rVV10": -0.4, "rev-vdW-DF2": -0.32, "optB88-vdW": -0.43, "HSE06-D3(BJ)": -0.51, "ωB97M-V": -0.45}, {"member": "Si₂H₆ [disilane]", "r²SCAN+rVV10": -0.6, "rev-vdW-DF2": -0.5, "optB88-vdW": -0.68}, {"member": "Si₃H₈ [trisilane]", "rev-vdW-DF2": -0.65, "optB88-vdW": -0.88, "HSE06-D3(BJ)": -1.04, "ωB97M-V": -0.88}, {"member": "SnCl₄ [tin tetrachloride]", "r²SCAN+rVV10": -2.24, "rev-vdW-DF2": -1.75, "optB88-vdW": -1.96, "HSE06-D3(BJ)": -2.29, "ωB97M-V": -2.18}, {"member": "TiCl₄ [titanium tetrachloride]", "note": "One of the face's protons moved to, or well towards, another atom under the bound molecule. The binding includes that, and no barrier to it was searched for. The bound molecule has a bond far longer than in the gas (Ti–Cl, by 23%), so it's only loosely called whole.", "r²SCAN+rVV10": -2.24, "rev-vdW-DF2": -1.76, "optB88-vdW": -1.94, "HSE06-D3(BJ)": -2.45, "ωB97M-V": -2.33}, {"member": "WCl₅ [tungsten pentachloride]", "note": "The face has rearranged under the bound molecule, in that 1 of its Hf–O and 1 of its O–H bonds parted. The binding includes that, and no barrier to it was searched for.", "r²SCAN+rVV10": -3.05, "rev-vdW-DF2": -2.57, "optB88-vdW": -2.83, "HSE06-D3(BJ)": -3.24, "ωB97M-V": -3.22}, {"member": "Y(MeCp)₃ [tris(methylcyclopentadienyl)yttrium]", "note": "The bound molecule comes within 2.8 Å of its periodic image, so its energy includes that contact.", "r²SCAN+rVV10": -1.64, "optB88-vdW": -1.64, "HSE06-D3(BJ)": -1.71, "ωB97M-V": -1.69}, {"member": "ZnEt₂ [diethylzinc]", "r²SCAN+rVV10": -1.06, "rev-vdW-DF2": -0.75, "optB88-vdW": -1.0, "HSE06-D3(BJ)": -1.16, "ωB97M-V": -1.09}, {"member": "ZrCl₄ [zirconium tetrachloride]", "note": "One of the face's protons moved to, or well towards, another atom under the bound molecule. The binding includes that, and no barrier to it was searched for.", "r²SCAN+rVV10": -2.75, "optB88-vdW": -2.45, "HSE06-D3(BJ)": -2.93, "ωB97M-V": -2.85}, {"member": "ZrCp(NMe₂)₃ [(cyclopentadienyl)tris(dimethylamido)zirconium]", "note": "The face has rearranged under the bound molecule, in that 1 of its Hf–O bonds parted. The binding includes that, and no barrier to it was searched for.", "r²SCAN+rVV10": -1.78, "rev-vdW-DF2": -1.45, "optB88-vdW": -1.75, "HSE06-D3(BJ)": -1.75, "ωB97M-V": -1.88}]}, {"quantity": "the energy of the fastest reaction's top, from the reactants, in eV"}, {"quantity": "the fastest reaction's barrier from the bound molecule, in eV"}, {"quantity": "the fastest reaction's effective free-energy barrier G at 250 °C and 10 Pa, in eV, such that its rate for a site is (kT/h) exp(−G/kT)"}]}